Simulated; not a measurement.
{"formula": "KOH", "space_group": "P2_1/c", "property": "relaxed structure and ground state", "method": {"name": "vdW-DF3-opt2", "program": "VASP 6.6.1", "in_general": "The crystal is relaxed with density functional theory in VASP, a plane-wave PAW code, using vdW-DF3-opt2, a nonlocal van der Waals functional, with spin. DFT starts from a learned potential's guess (PET-MAD or PET-OMat) where that lies near the starting structure, and from the starting structure too where the guess goes far. A few collinear magnetic orders are tried wherever a moment survives, and the relaxation keeps the starting symmetry unless such an order lowers it. All this is at 0 K, for perfectly ordered crystals, without zero-point energy, spin–orbit coupling or a Hubbard U. VASP gives the energies, forces and stresses, and our own optimiser moves the atoms and the cell, with the stress corrected for the finite cutoff.", "caveats": ["When hot, KOH is cubic, with its OH ions oriented at random. This is an ordered monoclinic form."]}, "values": {"volume_Å3_per_atom": 13.38, "density_g_per_cm3": 2.32, "formation_energy_eV_per_atom": -1.445, "band_gap_eV": 3.85, "least_direct_gap_eV": 3.87, "magnetic_order": "none"}, "structure": {"cell": {"a": 5.571, "b": 3.936, "c": 7.838, "beta": 110.92}, "sites": [["K", "4e", 0.2189, 0.2486, 0.4303], ["O", "4e", 0.2917, 0.7297, 0.1998], ["H", "4e", 0.4357, 0.6066, 0.7339]], "relaxed_in": "vdW-DF3-opt2", "starting_structure": "a measured one, of the deuterated compound, from the Crystallography Open Database", "before_relaxation": {"space_group": "P2_1/c", "cell": {"a": 5.903, "b": 3.942, "c": 7.922, "beta": 113.95}, "sites": [["K", "4e", 0.205, 0.243, 0.441], ["O", "4e", 0.266, 0.736, 0.211], ["H", "4e", 0.431, 0.639, 0.737]]}}, "measured": ["Measured at an unlisted temperature: a = 5.903 Å, b = 3.942 Å, c = 7.922 Å and β = 113.95° (Mach et al., Zeitschrift für anorganische und allgemeine Chemie 553, 187, 1987; COD 1538672). That crystal had deuterium in place of hydrogen. The relaxed volume is 4.7% smaller. In the measured cell, the relaxed fractional coordinates put every atom within 0.21 Å of its measured place."], "notes_on_the_results": {"notes": ["Relaxed KOH: space group P2_1/c, 12 atoms in the primitive cell, 13.38 Å³ per atom, 2.32 g/cm³", "Neighbours: K has 7 O at 2.66 to 3.23 Å. O has 1 H at 0.99 Å and 7 K at 2.66 to 3.23 Å. H has 1 O at 0.99 Å, and faces 1 O at 1.94 Å (O–H···O 178°). The shortest K–K distance is 3.52 Å.", "The strongest bonds, judged by their lengths, form a three-dimensional network, which would be layers without the K–O bonds of 3.19 Å or more.", "DFT ends in this structure both from the starting structure and from a learned potential's guess.", "Formation energy: −1.445 eV per atom, from bcc K (space group Im-3m), O₂ molecules and H₂ molecules.", "Magnetism: no moments survive from a start with parallel spins.", "Band gap (vdW-DF3-opt2): 3.85 eV, indirect, from the zone-boundary point k = (0.5, 0, 0) to Γ. The least direct gap is 3.87 eV, at Γ. Here k is in the reciprocal axes of the conventional cell."]}, "run_times": {"this_calculation": ["VASP, vdW-DF3-opt2 single point, 3 runs (12 atoms): from 32 s (36 k-points, spin-polarised, light settings) to 68 s (120 k-points) on 16 vCPUs, summing to 2.4 min.", "The learned potential PET-OMat, finite-difference Hessian to precondition DFT's relaxation, 3 runs (12 atoms): 10 to 11 s each on 4 vCPUs (Intel Xeon), summing to 31 s.", "VASP, vdW-DF3-opt2 relaxation, 3 runs (12 atoms): from 99 s (36 k-points, 5 steps) to 2.8 min (24 k-points, 8 steps) on 16 vCPUs, summing to 6.5 min.", "VASP, vdW-DF3-opt2 single point with band energies (12 atoms, 60 k-points, bands at 156 k-points): 1.8 min on 16 vCPUs (AMD EPYC).", "Together these used 2.9 vCPU-hours."]}}